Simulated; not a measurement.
{"formula": "TiNi5Al4", "space_group": "P4/mmm", "property": "magnetic moments under pressure", "method": {"name": "r²SCAN, from cells of slightly less and more volume with the shape and atoms relaxed, at 0 K", "program": "dft", "known_error": "In our tests of r²SCAN on three strongly magnetic metals, the net moment's fall with pressure was within 12% of the measured one in two of them, but three times too small in YFe₂, and in 29 crystals whose d ln m/d ln V was 1 or more, another meta-GGA found no magnetic order in half, and typically differed by a factor of two in the rest."}, "notes": ["The remaining notes are on the crystal's structure and ground state.", "r²SCAN can give a metal moments that are too large, or that the real one lacks, and can choose the wrong order."], "caution": "The crystal's structure or ground state is in some doubt; see the notes after the results.", "values": {"log_moment_slope_with_log_volume": 2.36, "hydrostatic_bulk_modulus_GPa": 174}, "structure": {"cell": {"a": 2.843, "c": 14.919}, "sites": [["Ti", "1a", 0, 0, 0], ["Ni", "1d", 0.5, 0.5, 0.5], ["Ni", "2h", 0.5, 0.5, 0.1136], ["Ni", "2h", 0.5, 0.5, 0.3069], ["Al", "2g", 0, 0, 0.2088], ["Al", "2g", 0, 0, 0.4034]], "relaxed_in": "r²SCAN", "starting_structure": "a calculated one from the Alexandria database"}, "ground_state": {"method": "r²SCAN", "program": "dft", "energy_above_hull_meV_per_atom": 45, "magnetic_order": "antiferromagnetic", "kind_of_order_is_decided_in_this_method": false}, "notes_on_the_results": {"notes": ["With 2% less and more volume (steps of 0.02 in ln V), and the shape and atoms relaxed, in the same magnetic order, the pressure changes by +3.64 and −3.34 GPa, which is a bulk modulus of 174 GPa. Each 1% of volume changes a by 0.35% and c by 0.30%.", "The integral of the spin density's size, which is 0.09 μB per atom, changes by −4.49% when squeezed and by +4.97% when stretched, so d ln m/d ln V is 2.36.", "The remaining notes are on the crystal's structure and ground state.", "The magnetic order is undecided, since the lowest states are too close to rank with confidence."]}, "run_times": {"this_property": ["r²SCAN relaxation in a fixed cell, 7 runs (20 atoms, 392 k-points, spin-polarised): from 43 s to 99 s (both of those: 3 steps) on 16 vCPUs (Intel Xeon), summing to 8.0 min."]}}